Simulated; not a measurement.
{"material": "amorphous SiO₂/largely crystalline HfO₂ with an oxide layer of 75% Ag and 25% Sr", "family": "dipole layers between amorphous silica and largely crystalline hafnia", "design": {"dopant": "Ag", "codopant": "Sr", "share": 25}, "added_cations_1e14_per_cm2": {"Ag": 5.44, "Sr": 1.81}, "method": "Learned potentials made this structure. NEP89 quenched the two films, and PET-MAD relaxed them, and then, with every mass set to 25 u, melted the middle of the stack at 5000 K, held it at 3200 K for 4.5 ps, cooled it to 1400 K in 9 ps and then to 100 K, and relaxed it. r²SCAN at 500 eV (PAW, Γ point, dipole correction) then relaxed it for up to 12 steps, towards 0.12 eV/Å. Atoms tagged 0 stayed where the potentials put them, and those tagged 2 moved as one body. The undoped stacks' and crystalline oxides' values were calculated beforehand in the DFT code, with the same PAW files. A threshold shift is the vacuum step of a blank, which is the same stack with a layer of HfO₂, less this stack's.", "check_against_measurements": "This method missed its check: for six elements, differences between mean shifts were 0.32 V off, where 0.25 was allowed and predicting no change gives 0.44. That supports a large change's direction, and not its size. The other quantities are unchecked. No measured shift was compared for Ag. Measured with Sr alone, in other stacks: the most negative of five caps of unknown dose (Kirsch et al., Applied Physics Letters, 2008), whose shifts were 0.25 to 0.6 V in size (Sivasubramani et al., VLSI Symposium 2007).", "limits": "There is no silicon channel, gate metal or fixed charge, and the layer was put at the interface by hand. The potentials have no explicit long-range electrostatics. PET-MAD's energies favour large dipoles more than r²SCAN's do, so it probably exaggerates differences between layers. The slab's free faces can set its gap. The melt's height is fixed by an assumed volume for each oxide, which the added thickness mostly repeats.", "note": "This is one small glass. Its step scatters from glass to glass by 0.6 to 1.2 V, depending on the layer, so only the mean of many is a prediction. A state's shares are as the DFT code divides it among the atoms, and another division would give other shares.", "zero_of_the_shifts": "The blank only adds HfO₂ to HfO₂, which should shift nothing, yet its vacuum step lies 0.26 ± 0.05 V from that of the stack with no layer, for an unknown cause. So the zero of these shifts is unsure by about that much, and those from the blank were mostly more negative than the measured ones.", "threshold_shift_of_all_cells_V": {"mean": -1.051, "standard_error": 0.075, "cells": 123, "mean_from_the_stack_with_no_layer": -0.787}, "r2SCAN": {"vacuum_step_hafnia_less_silica_eV": -2.36, "slab_gap_eV": 1.975, "highest_filled_state_shares": {"O": 0.94, "Si": 0.06, "Hf": 0.0, "Ag": 0.0, "Sr": 0.0}, "lowest_empty_state_shares": {"O": 0.36, "Si": 0.03, "Hf": 0.02, "Ag": 0.58, "Sr": 0.01}, "threshold_shift_V": 0.361, "largest_force_left_eV_per_angstrom": 0.05, "dopants": {"Ag": {"effective_coordination_number": 2.55, "oxygen_bond_angstrom": 2.2, "share_of_its_oxygens_on_Si": 0.64, "share_of_its_oxygens_on_Hf": 0.36}, "Sr": {"effective_coordination_number": 5.45, "oxygen_bond_angstrom": 2.536, "share_of_its_oxygens_on_Si": 0.09, "share_of_its_oxygens_on_Hf": 0.91}}, "Si_O_Si_bridges": 46, "oxygens_on_one_Si": 4, "O_O_bonds": 0}, "HSE06_on_that_structure": {"vacuum_step_hafnia_less_silica_eV": -2.478, "slab_gap_eV": 3.099}, "structure_from_the_learned_potentials": {"cell_angstrom": [10.5, 10.5, 29.0], "elements": "O O O O Si O O Si O O O Si O O Si O O Si O O O O O O O O O O Si O Si O Si O O Si O Si O O O O Si O Si O O Si O O Si Si Si O O Si O O O O O Si Si O Si Si O Si Si Si O O O O O O O O O O O Hf Hf O Hf Hf O O O O O O O O O O O O O Hf O Hf O Hf O O O Hf O O O O Hf O O O O O Hf O Hf O Hf Hf Hf Hf Hf Hf Hf Hf O O O Hf Hf O O Hf O O O Hf O Hf Ag Ag O O O Sr Ag O Ag Sr Ag Ag O", "tags": "1011110101001111001100110100100110001000100101010101011100000001010010011121111122212121112221212222221212111222111122121121111121221222222211121111111111111", "positions_angstrom": [[0.96, 1.933, 10.039], [8.316, 8.392, 5.6], [3.891, 4.602, 12.518], [0.938, 0.266, 12.138], [1.072, 1.844, 11.643], [8.575, 4.613, 12.682], [6.318, 6.711, 5.421], [3.785, 2.988, 12.89], [1.421, 1.264, 5.675], [6.131, 0.839, 10.398], [6.534, 1.057, 6.1], [5.37, 5.598, 6.113], [4.982, 9.046, 10.37], [4.313, 5.144, 9.824], [9.044, 7.628, 10.914], [10.299, 2.629, 12.308], [9.181, 1.003, 5.741], [1.27, 0.757, 8.972], [6.253, 0.279, 13.033], [7.751, 2.219, 11.898], [0.269, 9.429, 5.876], [5.67, 9.144, 5.908], [8.147, 7.172, 12.19], [3.235, 7.418, 9.286], [2.613, 5.385, 7.716], [6.327, 5.272, 11.597], [7.86, 4.992, 8.277], [8.038, 2.604, 7.458], [4.722, 5.405, 11.383], [3.978, 0.631, 5.876], [2.709, 4.539, 6.332], [9.374, 6.328, 10.051], [3.735, 8.089, 10.687], [3.137, 3.019, 6.629], [5.168, 0.045, 8.173], [8.206, 8.943, 8.5], [0.989, 9.799, 9.666], [0.126, 0.5, 6.258], [1.202, 4.577, 5.739], [2.591, 0.856, 8.045], [2.363, 2.55, 12.23], [9.595, 8.329, 7.921], [6.825, 8.054, 6.182], [4.375, 6.974, 11.696], [2.78, 1.459, 6.544], [3.401, 0.57, 10.347], [8.992, 4.563, 5.938], [7.41, 5.76, 12.726], [10.44, 6.802, 5.947], [5.128, 2.48, 12.146], [10.389, 5.257, 6.42], [1.132, 9.441, 11.213], [3.793, 6.082, 8.556], [10.396, 8.345, 11.567], [9.203, 3.76, 10.215], [6.322, 1.438, 11.875], [3.939, 5.173, 5.444], [8.042, 10.459, 7.934], [7.034, 8.044, 7.811], [0.086, 0.824, 7.871], [4.993, 6.322, 7.513], [9.786, 8.22, 6.306], [7.77, 4.099, 6.928], [8.248, 8.778, 10.101], [9.235, 4.966, 9.147], [4.79, 0.112, 9.778], [6.305, 4.276, 6.269], [5.329, 0.082, 6.55], [8.925, 3.306, 11.761], [7.97, 1.132, 6.823], [10.423, 5.112, 8.055], [2.47, 8.621, 11.555], [4.768, 1.776, 17.884], [10.181, 1.704, 17.766], [5.923, 7.113, 23.525], [10.419, 7.132, 19.994], [5.12, 3.565, 19.823], [7.513, 4.723, 18.154], [2.11, 3.652, 19.561], [4.873, 8.886, 17.759], [8.685, 1.862, 21.762], [1.965, 8.859, 23.151], [4.552, 0.11, 22.052], [7.255, 10.382, 19.43], [9.799, 3.612, 22.052], [6.122, 5.483, 19.328], [5.964, 5.357, 21.569], [0.148, 6.976, 15.539], [2.563, 4.04, 16.477], [4.715, 5.341, 17.898], [8.365, 7.108, 23.577], [3.113, 0.11, 23.576], [3.436, 5.36, 21.764], [2.015, 0.136, 19.631], [0.672, 7.112, 23.523], [9.988, 3.584, 19.75], [5.923, 3.609, 23.527], [0.715, 8.858, 21.566], [3.113, 3.609, 23.579], [1.965, 5.359, 23.151], [8.364, 0.109, 23.575], [7.217, 8.859, 23.152], [2.065, 5.988, 18.25], [1.965, 1.858, 23.151], [10.111, 5.47, 17.894], [0.713, 5.36, 21.565], [7.688, 2.079, 18.208], [0.729, 8.967, 19.446], [4.691, 7.117, 19.888], [3.436, 1.861, 21.763], [8.687, 8.859, 21.762], [8.685, 5.361, 21.761], [1.101, 5.433, 16.411], [7.15, 7.259, 18.995], [2.309, 1.822, 17.868], [10.009, 9.058, 17.922], [8.364, 3.611, 23.579], [5.963, 1.852, 21.569], [3.676, 7.155, 17.716], [0.713, 1.851, 21.567], [3.548, 3.498, 18.103], [4.746, 0.091, 19.885], [7.216, 1.858, 23.153], [5.986, 8.791, 19.445], [3.386, 0.025, 18.053], [0.743, 5.312, 19.542], [0.947, 1.832, 19.404], [9.122, 3.588, 17.774], [4.55, 3.611, 22.055], [6.078, 1.689, 19.383], [3.113, 7.109, 23.577], [5.964, 8.858, 21.569], [2.994, 6.743, 15.913], [9.802, 0.111, 22.05], [7.216, 5.36, 23.153], [3.436, 8.86, 21.762], [0.673, 3.612, 23.521], [4.551, 7.112, 22.052], [5.923, 0.111, 23.525], [0.672, 0.11, 23.523], [10.001, 0.188, 19.938], [8.762, 0.197, 18.1], [2.825, 10.379, 16.126], [9.802, 7.11, 22.05], [0.035, 7.561, 13.588], [7.121, 10.346, 14.862], [6.782, 6.192, 14.126], [7.874, 9.768, 16.625], [10.284, 3.86, 16.067], [8.539, 7.326, 16.907], [4.411, 0.315, 14.614], [3.696, 2.534, 14.404], [6.048, 8.522, 12.836], [1.568, 2.024, 15.514], [4.781, 6.309, 14.838], [1.476, 8.759, 15.748], [2.376, 8.597, 18.335]]}, "structure_after_r2SCAN": {"cell_angstrom": [10.5, 10.5, 29.0], "elements": "O O O O Si O O Si O O O Si O O Si O O Si O O O O O O O O O O Si O Si O Si O O Si O Si O O O O Si O Si O O Si O O Si Si Si O O Si O O O O O Si Si O Si Si O Si Si Si O O O O O O O O O O O Hf Hf O Hf Hf O O O O O O O O O O O O O Hf O Hf O Hf O O O Hf O O O O Hf O O O O O Hf O Hf O Hf Hf Hf Hf Hf Hf Hf Hf O O O Hf Hf O O Hf O O O Hf O Hf Ag Ag O O O Sr Ag O Ag Sr Ag Ag O", "tags": "1011110101001111001100110100100110001000100101010101011100000001010010011121111122212121112221212222221212111222111122121121111121221222222211121111111111111", "positions_angstrom": [[1.059, 1.924, 10.067], [8.316, 8.392, 5.6], [3.957, 4.557, 12.46], [0.98, 0.238, 12.132], [1.174, 1.818, 11.671], [8.704, 4.615, 12.608], [6.318, 6.711, 5.421], [3.956, 2.948, 12.839], [1.421, 1.264, 5.675], [6.257, 0.774, 10.348], [6.534, 1.057, 6.1], [5.37, 5.598, 6.113], [5.034, 9.023, 10.366], [4.36, 5.151, 9.808], [9.058, 7.634, 10.908], [10.41, 2.641, 12.295], [9.181, 1.003, 5.741], [1.27, 0.757, 8.972], [6.42, 0.283, 12.972], [7.874, 2.201, 11.852], [0.269, 9.429, 5.876], [5.67, 9.144, 5.908], [8.175, 7.196, 12.197], [3.247, 7.416, 9.293], [2.613, 5.385, 7.716], [6.392, 5.29, 11.611], [7.86, 4.992, 8.277], [8.038, 2.604, 7.458], [4.789, 5.402, 11.36], [3.978, 0.631, 5.876], [2.709, 4.539, 6.332], [9.357, 6.318, 10.06], [3.78, 8.079, 10.682], [3.137, 3.019, 6.629], [5.168, 0.045, 8.173], [8.206, 8.943, 8.5], [1.036, 9.797, 9.654], [0.126, 0.5, 6.258], [1.202, 4.577, 5.739], [2.591, 0.856, 8.045], [2.46, 2.452, 12.364], [9.595, 8.329, 7.921], [6.825, 8.054, 6.182], [4.413, 6.961, 11.695], [2.78, 1.459, 6.544], [3.509, 0.588, 10.388], [8.992, 4.563, 5.938], [7.529, 5.736, 12.701], [10.44, 6.802, 5.947], [5.249, 2.469, 12.003], [10.389, 5.257, 6.42], [1.174, 9.426, 11.195], [3.793, 6.082, 8.556], [10.439, 8.331, 11.518], [9.282, 3.729, 10.169], [6.454, 1.422, 11.799], [3.939, 5.173, 5.444], [8.042, 10.459, 7.934], [7.034, 8.044, 7.811], [0.086, 0.824, 7.871], [4.993, 6.322, 7.513], [9.786, 8.22, 6.306], [7.77, 4.099, 6.928], [8.265, 8.787, 10.103], [9.235, 4.966, 9.147], [4.865, 0.095, 9.784], [6.305, 4.276, 6.269], [5.329, 0.082, 6.55], [9.041, 3.293, 11.717], [7.97, 1.132, 6.823], [10.423, 5.112, 8.055], [2.515, 8.614, 11.55], [5.282, 1.892, 17.754], [10.694, 1.832, 17.632], [6.466, 7.238, 23.403], [10.925, 7.254, 19.876], [5.623, 3.686, 19.7], [8.002, 4.844, 18.046], [2.614, 3.776, 19.428], [5.363, 9.003, 17.628], [9.228, 1.986, 21.64], [2.508, 8.983, 23.029], [5.094, 0.235, 21.93], [7.75, 10.483, 19.25], [10.342, 3.736, 21.93], [6.61, 5.604, 19.2], [6.506, 5.481, 21.447], [0.564, 7.047, 15.42], [3.034, 4.162, 16.365], [5.205, 5.471, 17.769], [8.907, 7.232, 23.455], [3.656, 0.234, 23.453], [3.979, 5.485, 21.641], [2.515, 0.261, 19.513], [1.215, 7.236, 23.401], [10.497, 3.697, 19.634], [6.466, 3.734, 23.404], [1.258, 8.982, 21.444], [3.656, 3.734, 23.457], [2.507, 5.484, 23.029], [8.907, 0.234, 23.453], [7.76, 8.983, 23.03], [2.56, 6.117, 18.147], [2.508, 1.982, 23.029], [10.6, 5.583, 17.785], [1.256, 5.485, 21.443], [8.202, 2.206, 18.118], [1.224, 9.09, 19.324], [5.197, 7.239, 19.772], [3.979, 1.985, 21.64], [9.23, 8.983, 21.64], [9.227, 5.485, 21.639], [1.569, 5.553, 16.296], [7.636, 7.382, 18.862], [2.822, 1.937, 17.755], [10.508, 9.175, 17.799], [8.907, 3.736, 23.456], [6.506, 1.976, 21.447], [4.152, 7.276, 17.596], [1.256, 1.975, 21.445], [4.047, 3.613, 17.963], [5.253, 0.21, 19.767], [7.759, 1.982, 23.031], [6.476, 8.91, 19.316], [3.877, 0.137, 17.945], [1.239, 5.43, 19.42], [1.454, 1.961, 19.279], [9.606, 3.714, 17.645], [5.093, 3.735, 21.933], [6.581, 1.805, 19.248], [3.656, 7.234, 23.454], [6.507, 8.982, 21.446], [3.371, 6.899, 15.82], [10.344, 0.235, 21.928], [7.759, 5.484, 23.031], [3.979, 8.984, 21.64], [1.216, 3.736, 23.399], [5.094, 7.236, 21.93], [6.466, 0.235, 23.402], [1.215, 0.234, 23.401], [10.506, 0.319, 19.811], [9.274, 0.328, 17.95], [3.244, 10.447, 16.044], [10.344, 7.235, 21.928], [0.298, 7.601, 13.496], [7.489, 10.404, 14.716], [7.036, 6.035, 14.182], [8.432, 9.943, 16.428], [10.746, 3.982, 15.947], [9.019, 7.461, 16.792], [4.705, 0.218, 14.46], [4.042, 2.516, 14.354], [6.018, 8.51, 12.913], [1.938, 2.107, 15.449], [5.109, 6.442, 14.767], [1.862, 8.888, 15.527], [2.882, 8.714, 18.256]]}, "run_times": ["melt and quench of 2 cells with the learned potential PET-MAD, 64 runs (157 atoms): 2,708 to 5,599 s each on 4 vCPUs (AMD EPYC, Intel Xeon).", "r²SCAN relaxation, 125 runs (157 atoms): 108 to 845 s each on 16 vCPUs (AMD EPYC, Intel Xeon).", "HSE06 single point, 4 runs (157 atoms): 424 to 968 s each on 16 vCPUs (AMD EPYC, Intel Xeon)."]}